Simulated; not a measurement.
{"formula": "Y2Hf2O7", "space_group": "Fd-3m", "property": "quasiparticle band gap", "method": {"name": "G₀W₀ from r²SCAN, without phonons or spin–orbit coupling, but for the values that name the coupling", "program": "dft", "known_error": "In our tests on 47 oxides of early transition metals, G₀W₀ from r²SCAN was nearly always too wide: by 0.3 eV on average against ten band gaps, and by 1.2 against 37 edges of absorption. With Ti, V or Cr that is probably partly because our basis is incomplete."}, "notes": ["For the gap with spin–orbit coupling, each band edge is moved as the coupling moves it in r²SCAN.", "Excitons absorb light below this gap: by some tens of meV in a covalent semiconductor, by up to several tenths of an eV in an oxide, and by 1 to 4 eV where molecular ions or separate groups, such as NO₂⁻ or VO₄³⁻, hold them.", "The DFT code gives the quasiparticle levels, and our own scripts extrapolate them in plane waves and k-points and interpolate them onto a denser mesh of k-points."], "caution": "Some of these results are doubtful; see the notes after them.", "values": {"band_gap_eV": 5.4, "gap_type": "direct, or nearly so", "valence_top_at": "Γ", "conduction_bottom_at": "Γ", "least_direct_gap_eV": 5.4, "numerical_error_eV": 0.09, "quasiparticle_weight_at_valence_top": 0.78, "quasiparticle_weight_at_conduction_bottom": 0.83, "gap_between_the_same_states_in_r²SCAN_eV": 3.76, "gap_between_the_same_states_with_bare_exchange_eV": 13.4, "band_gap_with_spin_orbit_eV": 5.33, "least_direct_gap_with_spin_orbit_eV": 5.33}, "structure": {"origin_choice": 2, "cell": {"a": 10.457}, "sites": [["Y", "16c", 0, 0, 0], ["Hf", "16d", 0.5, 0.5, 0.5], ["O", "8a", 0.125, 0.125, 0.125], ["O", "48f", 0.4117, 0.125, 0.125]], "relaxed_in": "r²SCAN", "starting_structure": "a calculated one from the Materials Project"}, "ground_state": {"method": "r²SCAN", "program": "dft", "energy_above_hull_meV_per_atom": 34, "band_gap_eV": 3.76, "band_gap_with_spin_orbit_eV": 3.69, "magnetic_order": "none"}, "notes_on_the_results": {"notes": ["Other k-points, in another valley or along a flat band, lie so near an edge in energy that whether the gap is direct is too close to tell.", "On 16 k-points, with the screening and the empty bands cut off at 100 eV, G₀W₀'s gap is an unconverged 4.92 eV. Extrapolating the mesh, from 8 and 16 points, changes that by +0.01 eV. Extrapolating the basis, by runs with harder PAW files and cutoffs of up to 260 eV on a coarser mesh, and by a remainder that is fitted to higher cutoffs in small cells, changes it by +0.48 eV. The numerical error is about ±0.09 eV, mostly from the basis."]}, "run_times": {"this_property": ["G₀W₀@r²SCAN quasiparticle energies with their ground state, 5 runs (22 atoms): from 2.1 min (4 k-points, 765 bands, 100 eV screening cutoff) to 21 min (4 k-points, 1,492 bands, 165 eV screening cutoff) on 4 vCPUs, summing to 39 min.", "G₀W₀@r²SCAN quasiparticle energies with their ground state (22 atoms, 4 k-points, 2,837 bands, 260 eV screening cutoff): 28 min on 16 vCPUs (Intel Xeon).", "r²SCAN single point with band energies (22 atoms, 3×3×3 k-mesh, bands at 1 k-point): 4 s on 4 vCPUs (AMD EPYC).", "r²SCAN+SOC single point with band energies (22 atoms, 3×3×3 k-mesh, with a search for the band edges): 58 s on 16 vCPUs (AMD EPYC).", "Together these used 10 vCPU-hours."]}}